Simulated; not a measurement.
{"formula": "C9H8N2O7", "space_group": "Fdd2", "property": "band gap", "method": {"name": "HSE06, without phonons or spin–orbit coupling, but for the values that name the coupling", "program": "dft", "known_error": "In our tests on crystals of molecules or rare-gas atoms, HSE06's gap was 2 to 4.6 eV narrower than our G₀W₀'s and 3.8 narrower than one measured band gap, though 0.3 above one edge of absorption."}, "structure": {"cell": {"a": 13.173, "b": 14.254, "c": 10.178}, "sites": [["C", "8a", 0, 0, 0], ["C", "16b", 0.007, 0.2197, 0.2378], ["C", "16b", 0.0228, 0.136, 0.6166], ["C", "16b", 0.0657, 0.2342, 0.6438], ["C", "16b", 0.0777, 0.3683, 0.1861], ["H", "16b", 0.0116, 0.1233, 0.5118], ["H", "16b", 0.0689, 0.2775, 0.5555], ["H", "16b", 0.0707, 0.0796, 0.6549], ["H", "16b", 0.1084, 0.4836, 0.9358], ["O", "8a", 0, 0, 0.8833], ["O", "16b", 0.0053, 0.1432, 0.2881], ["O", "16b", 0.0808, 0.0144, 0.081], ["O", "16b", 0.1068, 0.1779, 0.9358], ["N", "16b", 0.0845, 0.2854, 0.2569]], "relaxed_in": "r²SCAN+rVV10", "starting_structure": "a measured one from the Crystallography Open Database"}, "values": {"band_gap_eV": 5.98, "gap_type": "direct", "valence_top_at": "Γ", "conduction_bottom_at": "Γ", "least_direct_gap_eV": 5.98, "band_gap_with_spin_orbit_eV": 5.98}, "ground_state": {"method": "r²SCAN+rVV10", "program": "dft", "energy_above_hull_meV_per_atom": 323, "band_gap_eV": 4.64, "magnetic_order": "none"}, "notes_on_the_results": {"notes": ["Spin–orbit coupling doesn't change the gap in r²SCAN on this structure, and so is taken not to change HSE06's."]}, "run_times": {"this_property": ["HSE06 single point with band energies (52 atoms, 16 k-points, bands at 1 k-point): 31 s on 16 vCPUs (Intel Xeon).", "r²SCAN single point (52 atoms, 3×3×3 k-mesh): 24 s on 4 vCPUs (Intel Xeon).", "r²SCAN single point (52 atoms, 105 k-points): 23 s on 16 vCPUs (Intel Xeon).", "r²SCAN single point with band energies, 2 runs (52 atoms, 3×3×3 k-mesh): 14 s (bands at 4 k-points) and 36 s (bands at 50 k-points) on 16 vCPUs (Intel Xeon).", "r²SCAN+SOC single point with band energies (52 atoms, 3×3×3 k-mesh, with a search for the band edges over many further k-points): 1.9 min on 16 vCPUs (Intel Xeon).", "Together these used 61 vCPU-minutes.", "Of these, the runs added for a study of the band edges with spin–orbit coupling (methods run: r²SCAN, r²SCAN+SOC) used 52 vCPU-minutes.", "A calculation may also rest on runs that weren't added for it."]}}